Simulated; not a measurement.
{"formula": "MgCd4S5", "space_group": "I-4", "property": "point defect", "of": {"defect": "Li on Mg's site"}, "method": {"name": "HSE06 supercell at one k-point, with the atoms held where r²SCAN+rVV10 left them after a search in PBEsol, and corrected for its size", "program": "VASP 6.6.1, with our DFT code for the band gap and the permittivities, and pydefect 0.10.1 for the correction", "known_error": "Only two deep acceptors' levels were checked, which were 0.06 and 0.13 eV deeper than measured; it binds localised holes less deeply than our study in r²SCAN, by up to 2 eV in the widest gaps."}, "notes": ["Charges from +1 to −1 were calculated, in a supercell of 50 atoms whose images lie 10.9 Å apart. There, at one mean-value k-point, away from Γ, VASP relaxed ten defect structures with PBEsol, and then, with r²SCAN+rVV10, the best at each charge that the defect held. A relaxation stops, often at its first step in the second functional, once it is predicted to gain under 4 meV more in the first or 8 meV in the second, and that gain is counted. One that runs out of steps may have up to 50 meV left. The size correction (after Kumagai and Oba) uses a static permittivity of 8.2.", "This Li has no valence electron left to give once the defect's charge is −1, so at +1 the further holes are on the host's atoms. Only the nearest neighbours are listed, so longer bonds may be left out.", "The remaining notes are on the crystal's structure and ground state.", "The gap in r²SCAN+rVV10 is typically 20 to 30% too narrow, by our tests."], "caution": "Some of these results are doubtful; see the notes after them.", "values": {"host_band_gap_eV": 2.58, "stable_charges": [1, -1], "transition_levels": [{"charges": "+1/-1", "above_valence_band_eV": 0.58, "below_conduction_band_eV": 2.0}]}, "structure": {"cell": {"a": 9.181, "c": 5.81}, "sites": [["Mg", "2a", 0, 0, 0], ["Cd", "8g", 0.1005, 0.2981, 0.5008], ["S", "2c", 0, 0.5, 0.25], ["S", "8g", 0.0966, 0.8053, 0.7585]], "relaxed_in": "r²SCAN+rVV10", "starting_structure": "a calculated one, made by putting other elements into a structure from the Materials Project or the Crystallography Open Database and relaxing it with the learned potential PET-OMat"}, "ground_state": {"method": "r²SCAN+rVV10", "program": "our DFT code", "energy_above_hull_meV_per_atom": 14, "magnetic_order": "none"}, "notes_on_the_results": {"notes": ["VASP then ran HSE06 on three of the defect's structures and on the perfect cell, with the atoms held. Those are the states that were stable in r²SCAN or might become so, and the hybrid hasn't tested any other charge. The valence-band top is the perfect cell's highest level, moved by r²SCAN's step from its k-point to the true top, and the gap of 2.6 eV is HSE06's by our DFT code.", "As the Fermi level rises through the gap, the defect's charge goes from +1 to −1. (+1/−1) lies 0.58 eV above the valence-band top and 2.00 eV below the conduction-band bottom. It takes more than one electron at once (negative U), and there the charge 0 lies 0.47 eV higher.", "Counting from the valence-band top, the study from r²SCAN+rVV10's energies, in the same gap, has (+1/0) at 0.38 eV; (0/−1) at 0.45 eV. That study's energy at a charge of 0 isn't plain r²SCAN's, whose self-interaction tends to spread a carrier. The trapped hole's energy is taken from its orbital, as calculated in the same structure without that carrier.", "At a charge of −1, it has 4 S at 2.40 Å, where Mg had 4 S at 2.44 Å. At a charge of +1, it has 4 S at 2.28 to 2.41 Å, where Mg had 4 S at 2.44 Å, and lies 0.4 Å off the site, and 2 S atoms have moved 1.0 Å off their sites, and two S have formed a bond of 2.10 Å.", "With self-interaction taken out, the study in r²SCAN traps a hole 0.45 eV from the valence-band top, at a charge of 0. Methods can differ by half an eV or more on such a carrier, even on one structure.", "HSE06 often makes so wide a gap too narrow, by a few tenths of an eV or, in the widest, by over 2 eV, so levels may lie further from one edge or both than is given, and one just inside the true gap may be missed."]}, "run_times": {"this_property": ["Our DFT code, r²SCAN single point, 2 runs (10 atoms): 8 s (45 k-points) and 16 s (160 k-points) on 4 vCPUs (AMD EPYC).", "Our DFT code, r²SCAN single point with band energies, 2 runs (10 atoms, 45 k-points): 8 s (bands at 3 k-points) and 15 s (bands at 42 k-points) on 4 vCPUs (AMD EPYC).", "Our DFT code, HSE06 single point (10 atoms, 45 k-points): 36 s on 16 vCPUs (AMD EPYC).", "Our DFT code, r²SCAN single point with band energies (10 atoms, 5×5×5 k-mesh, bands at 4 k-points): 12 s on 4 vCPUs (AMD EPYC).", "Our DFT code, r²SCAN DFPT Γ-point phonons, permittivity and Born charges with their ground state (10 atoms, 81 k-points, further k-points of its own for the field's response): 50 s on 16 vCPUs (AMD EPYC).", "pydefect, finite-size charge corrections, 15 runs: 2 to 3 s each on 4 vCPUs, summing to 39 s.", "Its runs, timed or not, include those on the perfect crystal, and the semilocal search for the defect's structures."]}}